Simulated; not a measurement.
{"formula": "Au5Al2", "space_group": "C2/c", "property": "Mössbauer parameters", "of": {"nucleus": "197Au"}, "method": {"name": "r²SCAN", "program": "dft", "known_error": "Those of linear gold(I) were 11 to 38% too small, and those of square-planar gold(III) up to 1.9 mm/s off, most of all where the measured one is near zero."}, "notes": ["Spin–orbit coupling is left out, which can move the gradients at and beside Au. In our tests it moved some heavy elements' by next to nothing, and Bi's in Bi₂Se₃ by over half.", "Where the asymmetry is near 1, the signs and Vzz's axis say little."], "structure": {"cell": {"a": 13.535, "b": 6.403, "c": 6.2, "beta": 116.23}, "sites": [["Au", "4e", 0, 0.0396, 0.25], ["Au", "8f", 0.0862, 0.3421, 0.6387], ["Au", "8f", 0.2343, 0.0179, 0.4707], ["Al", "8f", 0.1249, 0.2621, 0.1046]], "relaxed_in": "r²SCAN", "starting_structure": "a calculated one from the Alexandria database"}, "values": {"sites": {"Au1": {"isomer_shift_mm_per_s": null, "quadrupole_splitting_mm_per_s": -1.1, "Vzz_1e21_V_per_m2": -9.35, "asymmetry": 0.84, "Vzz_axis": "towards a neighbouring Au"}, "Au2": {"isomer_shift_mm_per_s": null, "quadrupole_splitting_mm_per_s": -1.53, "Vzz_1e21_V_per_m2": -13.7, "asymmetry": 0.57, "Vzz_axis": "at 47° to its shortest bond (to Al)"}, "Au3": {"isomer_shift_mm_per_s": null, "quadrupole_splitting_mm_per_s": -1.48, "Vzz_1e21_V_per_m2": -12.9, "asymmetry": 0.7, "Vzz_axis": "at 36° to its shortest bond (to Al)"}}}, "ground_state": {"method": "r²SCAN", "program": "dft", "energy_above_hull_meV_per_atom": 14, "magnetic_order": "none"}, "notes_on_the_results": {"notes": ["The parameters are for atoms at rest. Velocities are for the γ ray of 77.3 keV. The splitting has the sign of eQVzz, for the ground level's tabulated quadrupole moment Q of +547 mb (Stone, IAEA, INDC(NDS)-0833, 2021). A site's number counts its element's sites in the structure's order.", "At Au1 the isomer shift comes out as +1.69 mm/s.", "At Au2 the isomer shift comes out as +1.61 mm/s.", "At Au3 the isomer shift comes out as +2.25 mm/s.", "By Löwdin's projections in the DFT code, Au1's d orbitals hold 9.66 electrons, and dxy + dx²−y² − (dxz + dyz)/2 − dz² is +0.02, with z along the axis of Vzz; Au2's d orbitals hold 9.69 electrons, and dxy + dx²−y² − (dxz + dyz)/2 − dz² is +0.06, with z along the axis of Vzz; Au3's d orbitals hold 9.66 electrons, and dxy + dx²−y² − (dxz + dyz)/2 − dz² is +0.03, with z along the axis of Vzz. These counts move charge from anions to cations, so they compare only between sites with like neighbours, and to about 0.03 electron. A positive imbalance makes Vzz more positive, but uneven p orbitals, which aren't counted, often outweigh it.", "The isomer shift is against a source in Pt, from the density at the nucleus by a straight line that is fitted to the measured shifts of 12 sites. It misses those by nearly a fifth of their range, so the shift isn't given as a value."]}, "run_times": {"this_property": ["r²SCAN single point with electric field gradients (14 atoms, 784 k-points): 21 s on 16 vCPUs (AMD EPYC).", "r²SCAN single point with electric field gradients on a coarser k-mesh as a check (14 atoms, 384 k-points): 39 s on 4 vCPUs (Intel Xeon).", "r²SCAN single point (14 atoms, 384 k-points): 19 s on 16 vCPUs (AMD EPYC).", "Together these used 13 vCPU-minutes."]}}